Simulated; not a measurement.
{"formula": "BiGeTe3", "space_group": "P-31m", "property": "point defect", "of": {"defect": "Bi vacancy"}, "method": {"name": "r²SCAN+rVV10 supercell at one k-point, searched from several starting structures in PBEsol, corrected for its size, and set against HSE06's band edges", "program": "VASP 6.6.1, with our DFT code for the band edges and the permittivity, and pydefect 0.10.1 for the correction"}, "notes": ["The remaining notes are on the crystal's structure and ground state.", "Without spin–orbit coupling, the gap in r²SCAN+rVV10 of a compound of Pb, Bi or Po can be far wider than the real one, as it is in PbTe and Bi₂Te₃.", "With spin–orbit coupling a gap in r²SCAN+rVV10 is usually too narrow, so it needn't be nearer the real one than the gap without."], "caution": "Some of these results are doubtful; see the notes after them.", "values": {"stable_charges": null, "transition_levels": null, "formation_energy_with_fermi_level_at_valence_band_top_eV": null, "formation_energy_with_fermi_level_in_mid_gap_eV": null}, "structure": {"cell": {"a": 7.359, "c": 7.258}, "sites": [["Bi", "2c", "1/3", "2/3", 0], ["Ge", "2e", 0, 0, 0.1661], ["Te", "6k", 0.3349, 0, 0.277]], "relaxed_in": "r²SCAN+rVV10", "starting_structure": "a calculated one, made by putting other elements into a structure from the Materials Project or the Crystallography Open Database and relaxing it with the learned potential PET-OMat"}, "ground_state": {"method": "r²SCAN+rVV10", "program": "our DFT code", "energy_above_hull_meV_per_atom": 0, "magnetic_order": "none"}, "notes_on_the_results": {"notes": ["Charges from +3 to −3 were calculated, in a supercell of 50 atoms whose images lie 10.3 Å apart. There, at one mean-value k-point, away from Γ, VASP relaxed 16 defect structures with PBEsol, and then, with r²SCAN+rVV10, the best at each charge that the defect held. A relaxation stops, often at its first step in the second functional, once it is predicted to gain under 4 meV more in the first or 8 meV in the second, and that gain is counted. One that runs out of steps may have up to 50 meV left. The size correction (after Kumagai and Oba) uses a static permittivity of 11 to 36 by axis, from our DFT code's perturbation theory with r²SCAN. That functional gives this crystal a direct gap of only 0.54 eV, so the permittivity is a rough one, from a coarse k-mesh that avoids the points of high symmetry.", "The band edges are HSE06's, by our DFT code, 0.7 eV apart. Aligned by the mean electrostatic potential, HSE06's valence-band top lies 0.13 eV below r²SCAN+rVV10's, and its conduction-band bottom 0.13 eV above r²SCAN+rVV10's, whose gap is 0.49 eV with the supercell's settings. Spin–orbit coupling is left out, and may narrow that gap by up to about 1 eV. Unless it is said below, a deep level stays put while those edges move, so its depth changes by that edge's shift.", "The defect's levels aren't settled, since at a charge of +1 the whole cell rearranged. Started from the same rearrangement, the perfect supercell gains nothing that matters in PBEsol, so the rearrangement is the defect's own, and reaches too far for this cell.", "The study goes on without counting those runs of the defect, so none of the numbers below is settled. That leaves no calculated state at a charge of +1, though one there may be stable. It may lie far lower, so any formation energy below may be far too high, and any charge beyond those that were calculated is a guess. As the Fermi level rises through the gap, the defect's charge goes from 0 to −1, then −2, then −3. (0/−1) is shallow: no deeper state of its hole was found, and a hydrogen-like model with a calculated band mass of 0.45 free-electron masses binds it by roughly 0.011 eV. (−1/−2) is shallow: no deeper state of its hole was found, and a hydrogen-like model with a calculated band mass of 0.45 free-electron masses binds it by roughly 0.042 eV. (−2/−3) is shallow: no deeper state of its hole was found, and a hydrogen-like model with a calculated band mass of 0.45 free-electron masses binds it by roughly 0.096 eV.", "At a charge of −3, its 6 nearest Te (at first 3.17 Å away) move about 0.1 Å inwards.", "Formation energy, not settled: 0.97 eV with the Fermi level in mid-gap (1.94 eV at the valence-band top and −0.16 eV at the conduction-band bottom), under the conditions of growth that favour the defect most, with a chemical potential, counted from the element at 0 K, of −0.81 eV for Bi, in equilibrium with elemental Te and solid GeTe from Alexandria. Under the conditions that favour it least, it costs 0.41 eV more. Where the energy is below zero, the defect would form until it had moved the Fermi level.", "At a charge of +3 and +1 at least one starting structure didn't settle, or rearranged the whole cell, and is left out.", "These further numbers aren't settled. A state at a charge of +1 isn't counted, since the whole cell rearranged. If it is counted, then by r²SCAN+rVV10's own states, at +3, +2, +1, −2 and −3, (+1/−2) lies 0.01 eV above the valence-band top. A carrier in a wide orbital is counted from its band edge there, and moves with it from r²SCAN to HSE06. The energy of so spread a hole depends on the cell. At its one k-point, the perfect crystal's highest filled level lies 0.31 eV below the valence-band top."], "on_the_method": {"known_error": "This sort of defect wasn't checked systematically, but donors' levels deeper than 0.1 eV were 0.4 eV from measured ones on average, and anion vacancies' 0.6 eV; formation energies were 0.5 eV off for Schottky and Frenkel pairs, nearly all in halides, and a like calculation of neutral oxygen vacancies was 0.8 eV off."}}, "run_times": {"this_property": ["Our DFT code, r²SCAN single point, 2 runs (10 atoms): 6 s (36 k-points) and 9 s (5×5×5 k-mesh) on 4 vCPUs (AMD EPYC).", "Our DFT code, r²SCAN single point with band energies (10 atoms, 81 k-points, bands at 66 k-points): 9 s on 16 vCPUs (AMD EPYC).", "Our DFT code, r²SCAN single point with band energies, 2 runs (10 atoms, 81 k-points): 10 s (bands at 22 k-points) and 10 s (bands at 21 k-points) on 4 vCPUs (AMD EPYC).", "Our DFT code, HSE06 single point with band energies (10 atoms, 4×4×4 k-mesh, bands at 1 k-point): 49 s on 16 vCPUs (AMD EPYC).", "Our DFT code, r²SCAN single point with band energies (10 atoms, 4×4×4 k-mesh, bands at 4 k-points): 7 s on 4 vCPUs (Intel Xeon Platinum 8488C).", "Our DFT code, r²SCAN DFPT permittivity and Born charges with their ground state (10 atoms, 3×3×3 k-mesh): 6.8 min on 4 vCPUs (Intel Xeon 6975P-C).", "Our DFT code, r²SCAN DFPT Γ-point phonons with their ground state (10 atoms, 3×3×3 k-mesh): 20 min on 4 vCPUs (AMD EPYC 9R45).", "pydefect, finite-size charge corrections, 21 runs: 2 to 4 s each on 4 vCPUs, summing to 53 s.", "Its runs, timed or not, include those on the perfect crystal, and any on an element, but not those behind its hull of competing phases."]}}